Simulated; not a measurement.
{"formula": "Li2Pt3B", "space_group": "P4_332", "property": "the elastic constants, and the bulk, shear and Young's moduli, in a hybrid", "method": {"name": "small strains in a hybrid, starting from the crystal as relaxed in r²SCAN0", "program": "dft", "run_in": "r²SCAN0", "as_run": ["There are no elastic constants in r²SCAN0. A strained cell's energy doesn't fit a stress that is linear in the strain, as happens near an instability. That was in r²SCAN at r²SCAN0's lattice, where the cells are first relaxed, so none was run in r²SCAN0."], "in_general": "The crystal is strained slightly along each independent direction, in the hybrid that relaxed it and its own magnetic order. Each cell's atoms are relaxed on a coarse k-mesh, and r²SCAN's change of stress on a fine one corrects for that, except in a magnetic or correlated insulator, or where a strain nearly closes r²SCAN's gap. The moduli are Hill's means at 0 K. The DFT code relaxes the crystal and each strained cell's atoms, and gives the stresses. Our own scripts combine them and fit the constants."}, "structure": {"cell": {"a": 6.755}, "sites": [["Li", "8c", 0.4454, 0.4454, 0.4454], ["Pt", "12d", 0.125, 0.6899, 0.5601], ["B", "4a", 0.125, 0.125, 0.125]], "relaxed_in": "r²SCAN0", "starting_structure": "a measured one from the Crystallography Open Database"}, "values": {"bulk_modulus_in_GPa": null, "shear_modulus_in_GPa": null, "Young's_modulus_in_GPa": null}, "notes_on_the_results": {"notes": ["There are no elastic constants in r²SCAN0. A strained cell's energy doesn't fit a stress that is linear in the strain, as happens near an instability. That was in r²SCAN at r²SCAN0's lattice, where the cells are first relaxed, so none was run in r²SCAN0."]}, "run_times": {"this_calculation": ["r²SCAN relaxation in a fixed cell for the elastic constants, 3 runs (24 atoms, 9×9×9 k-mesh): from 60 s (3 steps) to 15 min (15 steps) on 16 vCPUs, summing to 26 min."]}}